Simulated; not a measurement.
{"material": "amorphous C₆₆H₃₄ at 2.279 g/cm³", "family": "covalent amorphous films", "design": {"base": "C", "second": "H", "second_percent": 34, "third": null, "third_percent": 0, "fourth": null, "fourth_percent": 0, "packing": 85}, "nominal_atomic_percent": {"C": 66.0, "H": 34.0}, "method": "One cell of this glass, which learned potentials quenched from the melt and DFT then relaxed. One cell's values scatter about the glass's. Springs hindered gas molecules from forming while it was hot, and where there is Si they also hinder any O from bonding to C or H. The density is an input. So fast a quench leaves far more dangling bonds than a real film has, and the composition may really crystallise or unmix. VASP then calculated the cells in r²SCAN+rVV10 at one k-point, without spin. A cell counts as relaxed if no force is over 0.15 eV/Å. A learned potential proposes how the ions follow a strain or a field, and directions in which it slides are pinned. That can leave one cell's modulus a fifth too high. The moduli are Voigt's averages, an upper bound. Neighbours are counted within 0.4 Å of the sum of their covalent radii but not across four-membered rings, and their means are over the atoms other than hydrogen. The mean bond length averages each kind of bond's median, and leaves out bonds to hydrogen. The formation energy is from the elements' crystals and molecules, whose runs had their own cutoff and k-meshes, with no correction. The electrons' responses are plain r²SCAN's. The spectrum is of independent electrons on a finer mesh, with the empty bands raised by HSE06's shift. The index is at 633 nm, from ε∞ in a finite field, with that spectrum's dispersion. A defect's absorption can pull a cell's index below √ε∞.", "check_against_measurements": {"summary": "Against measurements on deposited films, at their measured densities, this method's mean error, and its root-mean-square error in a change, were: Young's modulus 15% high and 31% (9 cases, and 4 with no value); index 31% high and 76% (10 cases, and 7 with no value); dielectric constant κ 4% low and 23% (13 cases, and 1 with no value). Over amorphous materials of all sorts, they were 1% high and 2% for 50 bond lengths, and 1% high and 13% for 53 coordination numbers. The index did no better than predicting no change. No formation energy or thermal conductivity was compared.", "properties": {"Young's modulus": {"bar": "missed, with an error in a change of 31%, against a bar of 22% and 143% for predicting no change", "least_change_taken_as_resolved": "37%"}, "dielectric constant κ": {"bar": "missed, with an error in a change of 23%, against a bar of 15% and 40% for predicting no change", "least_change_taken_as_resolved": "27%"}, "mean bond length": {"bar": "missed, with an error in a change of 2.7% among films, against a bar of 2% and 22% for predicting no change", "least_change_taken_as_resolved": "4%"}, "mean coordination number": {"bar": "missed, with an error in a change of 13% (15% among films), against a bar of 10% and 69% for predicting no change", "least_change_taken_as_resolved": "17%"}}, "failed": {"refractive index": "an error in a change of 76%, against a bar of 3.5% and 18% for predicting no change"}}, "atoms_in_the_cell": {"C": 85, "H": 44}, "density_g_per_cm3": 2.279, "youngs_modulus_gpa": 250.287, "mean_coordination": 3.435, "mean_bond_length_angstrom": 1.461, "formation_energy_ev_per_atom": 0.242, "pressure_gpa": 19.392, "bulk_modulus_gpa": 195.381, "shear_modulus_gpa": 97.275, "hse06_gap_between_levels_at_gamma_ev": 0.238, "failures": ["It gave no response to a field. Its gap in r²SCAN is under 0.25 eV, which is too narrow for a finite field."], "structure_from_the_learned_potential": {"cubic_cell_side_angstrom": 9.19, "positions_angstrom": {"C": [[0.806, 4.421, 7.428], [5.597, 4.25, 7.347], [0.781, 3.111, 7.741], [5.767, 6.939, 7.421], [2.222, 3.196, 2.651], [2.855, 2.895, 3.935], [6.539, 2.148, 6.602], [8.729, 1.295, 8.437], [5.659, 7.643, 2.67], [3.166, 4.367, 7.831], [7.891, 2.805, 3.462], [1.621, 6.272, 8.573], [3.117, 2.966, 7.707], [0.06, 2.953, 3.647], [2.648, 6.918, 0.07], [7.381, 7.959, 5.248], [5.223, 7.899, 6.365], [2.884, 0.228, 7.318], [3.792, 7.674, 5.816], [3.766, 2.038, 1.112], [4.812, 8.059, 0.285], [5.237, 7.77, 3.992], [4.25, 2.236, 7.316], [1.909, 2.308, 7.924], [5.237, 2.204, 0.862], [5.526, 4.423, 3.862], [7.517, 0.047, 5.718], [1.207, 8.457, 1.181], [7.684, 0.451, 1.281], [5.465, 2.87, 7.057], [0.192, 6.806, 8.728], [8.13, 1.578, 0.449], [6.05, 7.424, 5.169], [2.139, 0.232, 3.243], [7.288, 2.804, 2.251], [5.849, 2.552, 2.204], [3.097, 3.374, 1.489], [7.779, 4.301, 6.313], [7.73, 7.157, 1.183], [8.535, 7.068, 4.969], [2.65, 8.185, 6.604], [8.842, 2.333, 7.431], [0.521, 0.274, 8.3], [7.003, 6.308, 7.465], [7.028, 7.135, 2.442], [8.53, 6.075, 0.627], [3.95, 7.031, 8.847], [6.819, 4.92, 7.244], [3.388, 7.942, 2.087], [4.316, 5.067, 4.394], [0.031, 5.216, 1.666], [0.849, 4.308, 5.331], [3.191, 4.152, 4.722], [1.6, 0.807, 4.398], [4.128, 0.854, 7.102], [5.407, 4.043, 2.416], [4.699, 7.808, 1.714], [9.13, 4.935, 6.319], [5.26, 0.155, 6.616], [1.951, 2.13, 4.867], [1.782, 0.872, 7.887], [9.121, 6.439, 6.248], [1.936, 5.11, 7.907], [1.976, 4.923, 4.978], [3.088, 8.471, 3.342], [8.73, 0.691, 5.531], [2.357, 7.768, 1.15], [3.979, 8.121, 4.392], [0.643, 2.863, 5.013], [8.406, 6.922, 7.454], [6.432, 0.791, 6.327], [8.036, 2.992, 1.012], [0.379, 7.873, 4.236], [0.873, 3.237, 2.548], [1.292, 0.449, 2.034], [4.142, 4.454, 1.682], [5.556, 1.499, 3.289], [0.525, 0.071, 4.785], [7.804, 2.825, 6.525], [7.994, 8.407, 0.522], [8.916, 2.056, 5.901], [0.178, 3.726, 1.326], [0.266, 8.295, 0.047], [4.436, 4.938, 7.727], [4.651, 6.27, 7.964]], "H": [[4.732, 0.855, 3.048], [0.37, 0.851, 2.401], [6.125, 6.344, 5.244], [3.987, 5.894, 3.783], [2.492, 3.718, 0.666], [4.455, 4.783, 0.701], [5.643, 1.332, 0.369], [7.076, 6.137, 2.869], [0.95, 6.772, 6.318], [1.823, 8.409, 5.943], [3.636, 6.607, 5.772], [7.424, 8.524, 8.774], [2.276, 7.412, 7.25], [2.092, 5.969, 5.179], [3.264, 1.571, 0.283], [0.136, 7.929, 3.175], [6.382, 5.079, 3.985], [1.664, 1.256, 1.399], [1.331, 7.354, 4.243], [6.415, 0.852, 3.423], [5.812, 7.975, 9.089], [5.37, 1.893, 4.282], [6.608, 0.465, 1.426], [7.478, 3.597, 0.284], [8.281, 7.988, 7.329], [6.18, 4.609, 1.884], [3.748, 2.315, 3.794], [0.815, 3.643, 0.468], [8.064, 0.446, 2.301], [2.438, 2.067, 5.83], [7.292, 2.575, 4.317], [4.441, 9.062, 0.089], [7.621, 7.768, 3.116], [3.633, 1.34, 1.923], [5.427, 3.029, 0.184], [8.696, 5.271, 2.617], [8.217, 6.241, 4.339], [7.884, 5.383, 0.07], [1.029, 5.607, 1.875], [7.371, 4.469, 5.314], [5.731, 3.578, 4.507], [4.598, 5.464, 5.357], [3.68, 5.329, 2.126], [3.487, 3.729, 5.683]]}}, "structure_relaxed_by_dft": {"cubic_cell_side_angstrom": 9.19, "positions_angstrom": {"C": [[0.775, 4.43, 7.517], [5.583, 4.236, 7.383], [0.769, 3.107, 7.765], [5.76, 6.932, 7.396], [2.242, 3.15, 2.658], [2.873, 2.876, 3.949], [6.523, 2.147, 6.59], [8.696, 1.308, 8.439], [5.671, 7.599, 2.669], [3.139, 4.358, 7.875], [7.899, 2.859, 3.495], [1.615, 6.322, 8.561], [3.096, 2.957, 7.723], [0.068, 2.982, 3.685], [2.651, 6.981, 0.038], [7.376, 7.944, 5.224], [5.203, 7.896, 6.367], [2.858, 0.215, 7.332], [3.774, 7.673, 5.813], [3.806, 2.0, 1.104], [4.853, 8.071, 0.26], [5.24, 7.745, 3.99], [4.229, 2.23, 7.311], [1.89, 2.295, 7.967], [5.272, 2.208, 0.857], [5.507, 4.454, 3.837], [7.508, 0.035, 5.723], [1.192, 8.463, 1.169], [7.708, 0.458, 1.292], [5.446, 2.866, 7.047], [0.187, 6.812, 8.733], [8.169, 1.613, 0.477], [6.044, 7.396, 5.176], [2.162, 0.256, 3.226], [7.303, 2.853, 2.264], [5.868, 2.564, 2.207], [3.107, 3.315, 1.484], [7.77, 4.307, 6.342], [7.719, 7.149, 1.182], [8.543, 7.048, 4.97], [2.613, 8.193, 6.579], [8.83, 2.334, 7.429], [0.472, 0.247, 8.256], [6.994, 6.298, 7.496], [7.041, 7.106, 2.444], [8.554, 6.068, 0.642], [3.952, 7.077, 8.806], [6.816, 4.903, 7.324], [3.417, 7.978, 2.06], [4.284, 5.097, 4.336], [0.075, 5.233, 1.682], [0.848, 4.298, 5.371], [3.205, 4.146, 4.715], [1.567, 0.811, 4.376], [4.11, 0.844, 7.102], [5.402, 4.061, 2.395], [4.727, 7.811, 1.694], [9.129, 4.93, 6.358], [5.235, 0.157, 6.591], [1.962, 2.118, 4.893], [1.754, 0.863, 7.908], [9.113, 6.435, 6.26], [1.918, 5.105, 7.959], [1.988, 4.902, 5.033], [3.122, 8.517, 3.317], [8.725, 0.677, 5.567], [2.367, 7.814, 1.127], [3.99, 8.127, 4.388], [0.663, 2.854, 5.06], [8.394, 6.918, 7.465], [6.417, 0.789, 6.314], [8.059, 3.027, 1.033], [0.367, 7.868, 4.22], [0.896, 3.23, 2.576], [1.279, 0.448, 2.027], [4.118, 4.427, 1.656], [5.581, 1.515, 3.292], [0.482, 0.087, 4.742], [7.79, 2.836, 6.524], [7.978, 8.418, 0.509], [8.913, 2.057, 5.93], [0.207, 3.736, 1.361], [0.236, 8.29, 0.044], [4.427, 4.926, 7.767], [4.637, 6.267, 7.936]], "H": [[4.743, 0.88, 3.061], [0.359, 0.849, 2.404], [6.124, 6.315, 5.249], [3.918, 5.881, 3.685], [2.48, 3.624, 0.663], [4.418, 4.744, 0.667], [5.7, 1.351, 0.348], [7.12, 6.109, 2.872], [0.946, 6.758, 6.337], [1.809, 8.427, 5.898], [3.598, 6.605, 5.774], [7.403, 8.561, 8.768], [2.208, 7.407, 7.2], [2.097, 5.956, 5.219], [3.32, 1.528, 0.264], [0.131, 7.888, 3.152], [6.367, 5.105, 3.968], [1.664, 1.255, 1.392], [1.341, 7.381, 4.244], [6.434, 0.854, 3.407], [5.854, 7.965, 9.07], [5.411, 1.917, 4.288], [6.631, 0.517, 1.403], [7.509, 3.647, 0.3], [8.257, 7.984, 7.338], [6.16, 4.645, 1.853], [3.772, 2.298, 3.814], [0.848, 3.627, 0.511], [8.048, 0.41, 2.325], [2.479, 2.021, 5.834], [7.297, 2.598, 4.342], [4.523, 9.091, 0.067], [7.587, 7.77, 3.156], [3.681, 1.29, 1.909], [5.443, 3.046, 0.185], [8.754, 5.316, 2.643], [8.234, 6.212, 4.342], [7.933, 5.349, 0.068], [1.083, 5.622, 1.864], [7.347, 4.523, 5.355], [5.695, 3.601, 4.485], [4.551, 5.543, 5.281], [3.64, 5.305, 2.087], [3.576, 3.722, 5.651]]}}, "run_times": ["melt and quenches on learned NEPs in LAMMPS, and an anneal on PET-MAD-S 1.6, 6 runs (129 to 130 atoms): 5,615 to 5,937 s each on 4 vCPUs (Intel Xeon).", "r²SCAN+rVV10 relaxation in VASP, 6 runs (129 to 130 atoms): 371 to 886 s each on 16 vCPUs (AMD EPYC, Intel Xeon).", "a step, with no result, 4 runs: 55 to 5,319 s each on 16 vCPUs (AMD EPYC, Intel Xeon).", "r²SCAN+rVV10 elastic constants in VASP, 6 runs (129 to 130 atoms): 649 to 968 s each on 16 vCPUs (AMD EPYC).", "HSE06 levels in VASP, 4 runs (129 to 130 atoms): 73 to 115 s each on 16 vCPUs (AMD EPYC, Intel Xeon).", "r²SCAN optical spectrum in VASP, 4 runs (129 to 130 atoms): 179 to 410 s each on 16 vCPUs (AMD EPYC, Intel Xeon)."]}